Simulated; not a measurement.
{"formula": "Hf3NiPd2Al3", "space_group": "P-62m", "property": "optical response and colour of a metal", "method": {"name": "r²SCAN", "program": "dft", "known_error": "In our tests on 21 metals, its reflectance near 633 nm missed the measured one by 4 percentage points in the median, but by 19 to 28 in copper, TiN and AuAl₂, and in an earlier test by 38 in VN."}, "notes": ["The spectrum is that of independent particles, without local fields or spin–orbit coupling. The free electrons' damping isn't calculated, but taken as 0.1 eV. The transitions between bands are smeared by 0.1 eV, and their lifetimes, which would smooth peaks and dips, are left out.", "A reflectance is a flat surface's at normal incidence, and the colour is that of its mirror reflection in daylight. They and ε are means over polarisations. The film is free-standing and has that mean ε, and the sunlight is AM1.5G. The sphere is far smaller than the wavelength, and a value for a range is a mean over photon energy.", "The lowest plasmon is taken as the first energy at which ε₁ rises through zero with an ε₂ under 2, or under 5 if that zero is sharp. The strongest peak of energy loss can lie far higher. Over 8 eV ε₁ often grazes zero, so the plasmon can be many eV wide, and another zero could have counted. Its energy hasn't been tested against measurement."], "caution": "Some of these results are doubtful; see the notes after them.", "values": {"unscreened_plasma_energy_of_free_electrons_eV": 3.06, "least_unscreened_plasma_energy_over_polarisations_eV": 1.07, "polarisation_of_plasmon_and_onset": "along c", "lowest_plasmon_eV": 16.77, "interband_onset_eV": null, "reflectance_percent": {"450 nm": 54, "550 nm": 56, "633 nm": 56, "650 nm": 56}, "permittivity_at_633_nm": {"ε1": 4.2, "ε2": 26}, "interband_ε2": {"0.5 eV": 9.7, "0.75 eV": 32, "1 eV": 38, "1.25 eV": 35, "1.5 eV": 30, "2 eV": 26, "3 eV": 14, "5 eV": 8.9}, "colour_CIELAB": {"L*": 79, "a*": 0, "b*": 3, "C*": 3}, "sunlight_absorbed_by_an_opaque_piece_percent": 43, "daylight_through_a_10_nm_film_percent": 19, "width_of_hyperbolic_range_eV": 0.36, "absorption_of_a_small_sphere_in_water_um2_per_um3": {"400 to 700 nm": 13, "700 to 1350 nm": 3.8}, "mean_interband_ε2_from_800_to_2500_nm": 31}, "structure": {"cell": {"a": 7.07, "c": 3.469}, "sites": [["Hf", "3f", 0.3966, 0, 0], ["Ni", "1a", 0, 0, 0], ["Pd", "2d", "1/3", "2/3", 0.5], ["Al", "3g", 0.755, 0, 0.5]], "relaxed_in": "r²SCAN", "starting_structure": "a calculated one from the Open Quantum Materials Database"}, "ground_state": {"method": "r²SCAN", "program": "dft", "energy_above_hull_meV_per_atom": 4, "magnetic_order": "none"}, "notes_on_the_results": {"notes": ["The free electrons' plasma energy is 3.06 eV (1.1 across c and 5.1 along c). The plasmon is given for light polarised along c, where the crystal conducts best. That polarisation's ε₁ first rises through zero at 0.73 eV, but with an ε₂ of 17 that is too damped to count as a plasmon. The lowest zero that is sharp, or has little loss, is the plasmon at 16.77 eV.", "Up to 8 eV, the mean ε₂ of the transitions between bands has a local peak of 38 at 1.0 eV. For light polarised along c, the ε₂ of the transitions between bands is already over 1 at 0.3 eV, the lowest energy that is looked at, so no onset is given. A clear window, in which it stays under 1 just above the plasmon, is looked for only where the plasmon lies under 5 eV.", "At 633 nm, by axis, ε is 6.9 + 29i across c and −1.2 + 20i along c.", "The absorption of a small sphere of it in water has no strong, clear peak between 0.5 and 5 eV, but rises to 56 μm² per μm³ by 5 eV. The sphere's plasmon needs ε₁ near −3.5 and a small ε₂.", "From 0.3 eV, the lowest energy that is looked at, to 0.66 eV the crystal is hyperbolic: ε₁ is negative for one polarisation and positive for another, and in both larger in size than ε₂. The loss matters least at 0.45 eV, where ε is 50 + 10i across c and −89 + 31i along c. Its upper end is set by the negative ε₁, and just beyond it ε is −13 + 14i along c.", "Its free electrons move almost only along one direction. Such a metal often opens a gap by a Peierls distortion, which needs a larger cell or less symmetry than the relaxation allows."]}, "run_times": {"this_property": ["r²SCAN single point with independent-particle optics (9 atoms, 468 k-points, 148 bands, k·p interpolation between the k-points): 1.8 min on 4 vCPUs (AMD EPYC)."]}}